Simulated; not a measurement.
{"formula": "K2LiLuCl6", "space_group": "Fm-3m", "property": "effective masses", "method": {"name": "r²SCAN+rVV10 without spin–orbit coupling or phonons, as the bare bands' conductivity masses, averaged over each edge's carriers at 300 K", "program": "The DFT code and BoltzTraP2 26.3.1", "known_error": "In our tests against HSE06 with spin–orbit coupling, r²SCAN's mean masses were 8% off for the electrons of 12 semiconductors and 13% off for the holes of nine, which were mostly too light."}, "notes": ["The distance to the next band is the least at one k-point, among the states within 0.1 eV of the edge.", "Spin–orbit coupling splits a degenerate valence top, and in our tests on nine cubic crystals made the holes' density-of-states mass 1.8 times lighter.", "The remaining notes are on the crystal's structure and ground state.", "The gap of a halide in r²SCAN+rVV10 is typically 25 to 35% too narrow, by our tests."], "structure": {"cell": {"a": 10.083}, "sites": [["K", "8c", 0.25, 0.25, 0.25], ["Li", "4a", 0, 0, 0], ["Lu", "4b", 0.5, 0.5, 0.5], ["Cl", "24e", 0.2471, 0, 0]], "relaxed_in": "r²SCAN+rVV10", "starting_structure": "a calculated one from the Materials Project"}, "values": {"electron_mass_mₑ": 1.6, "electron_density_of_states_mass_mₑ": 3.5, "effective_density_of_conduction_states_at_300_K_per_cm3": 1.7e+20, "conduction_bottom_at": "Γ", "distance_to_the_next_conduction_band_eV": 0.0, "hole_mass_mₑ": 1.9, "hole_density_of_states_mass_mₑ": 7.8, "effective_density_of_valence_states_at_300_K_per_cm3": 5.4e+20, "valence_top_at": "Γ", "distance_to_the_next_valence_band_eV": 0.0}, "ground_state": {"method": "r²SCAN+rVV10", "program": "dft", "energy_above_hull_meV_per_atom": 22, "magnetic_order": "none"}, "notes_on_the_results": {"notes": ["Three bands meet at the conduction bottom, to within 5 meV.", "Three bands meet at the valence top, to within 5 meV."]}, "run_times": {"this_property": ["r²SCAN+rVV10 single point with band energies, 2 runs (10 atoms, 4×4×4 k-mesh): 12 s (bands at 16 k-points) and 17 s (bands at 19 k-points) on 4 vCPUs (Intel Xeon).", "r²SCAN+rVV10 single point with band energies, 4 runs (10 atoms, 4×4×4 k-mesh): from 6 s (bands at 320 k-points) to 14 s (bands at 157 k-points) on 16 vCPUs, summing to 37 s.", "BoltzTraP2, band interpolation and Boltzmann transport (10 atoms, 10 bands, 248 irreducible k-points): 10 s on 4 vCPUs (AMD EPYC).", "Together these used 12 vCPU-minutes."]}}